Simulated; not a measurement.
{"formula": "CsNaNpBr6", "space_group": "P-31c", "property": "relaxed structure and formation energy", "method": {"name": "r²SCAN+U (U = 1 eV on Np)", "program": "dft", "known_error": "On 18 oxides and halides of Np and Pu in our tests, each left out of the fit of its elements' energies, it missed measured formation enthalpies by 0.04 eV per atom on average, but, partly against estimated enthalpies, it put some halides 0.05 to 0.27 too low."}, "notes": ["A learned potential took the relaxation's first steps, and DFT finished it. No distortion of lower symmetry was looked for, except any that an order of spins or orbitals brings, so the crystal may be unstable against one.", "The values with spin–orbit coupling rest on a further run, with no atom moved and the spins started along c. All the others leave it out.", "The hull is built from a list of measured and predicted phases of these elements, in the same method. Most of those were relaxed by a learned potential and then loosely by DFT, which in a few left the potential's cell as it was.", "The energies of the metals with a U, and of O₂, F₂ and Cl₂, each have a shift that is fitted to measured formation enthalpies.", "In our tests on halides, partly against estimated enthalpies, the method favoured trivalent Np too much, by up to 0.25 eV per atom, which bears on the energy above the hull.", "The formation energy is relative to bcc Cs, bcc Na, Np's fitted energy and solid Br₂.", "Our list of phases has no other structure of this formula, so none was compared.", "The moments on neptunium are the spins alone, without the orbital moment, which opposes the spin and is usually as large or larger. The real moments on neptunium, and their order, may be quite different, or they may vanish.", "Neptunium has no stable isotope, so this crystal is radioactive.", "The formation energy isn't corrected for spin–orbit coupling.", "In our tests on NpO₂ and PuO₂, the gap in r²SCAN+U was 0.9 to 1.4 eV too narrow (against the measured gaps in McCleskey et al., J. Appl. Phys. 113, 013515, 2013).", "With spin–orbit coupling a gap in r²SCAN+U is usually too narrow, so it needn't be nearer the real one than the gap without.", "r²SCAN+U can choose the wrong magnetic order, or give one to a crystal that really has none."], "caution": "Some of these results are doubtful; see the notes after them.", "values": {"formation_energy_eV_per_atom": -1.797, "energy_above_hull_meV_per_atom": 20, "band_gap_eV": 2.19, "gap_is_direct": true, "least_direct_gap_eV": 2.19, "density_g_per_cm3": 3.73, "volume_Å3_per_atom": 43.1, "magnetic_order": "ferromagnetic", "kind_of_order_is_decided_in_this_method": false, "net_moment_μB_per_formula_unit": 3.0, "band_gap_with_spin_orbit_eV": 2.02, "dimensions_of_bonding": 3, "is_polar": false, "nearest_neighbours_Å": {"Np–Br": 2.78, "Na–Br": 2.96, "Cs–Br": 3.64}, "neighbours": {"Cs": "6 Br at 3.64 Å [CsBr₆ octahedron, angles 80 to 100°]", "Na": "6 Br at 2.96 Å [NaBr₆ octahedron, angles 80 to 94°]", "Np": "6 Br at 2.78 Å [NpBr₆ octahedron, angles 86 to 94°]", "Br": "1 Np at 2.78 Å, 1 Na at 2.96 Å and 1 Cs at 3.64 Å"}, "lowest_mixture_of_other_formulas": [{"formula": "Cs2NpBr6", "space_group": "I4/mmm", "share_of_atoms": 0.5, "formation_energy_eV_per_atom": -1.923, "structure_is_from": "the Materials Project"}, {"formula": "Na2NpBr6", "space_group": "P-3m1", "share_of_atoms": 0.5, "formation_energy_eV_per_atom": -1.71, "structure_is_by_analogy": true}], "energy_above_that_mixture_meV_per_atom": 20}, "structure": {"cell": {"a": 7.45, "c": 16.142}, "sites": [["Cs", "2b", 0, 0, 0], ["Na", "2c", "1/3", "2/3", 0.25], ["Np", "2d", "2/3", "1/3", 0.25], ["Br", "12i", 0.0191, 0.374, 0.6503]], "relaxed_in": "r²SCAN+U (U = 1 eV on Np)", "before_relaxation": {"source": "a calculated one from the Alexandria database", "space_group": "P-31c", "cell": {"a": 7.602, "c": 15.939}, "sites": [["Cs", "2b", 0, 0, 0], ["Na", "2c", "1/3", "2/3", 0.25], ["Np", "2d", "2/3", "1/3", 0.25], ["Br", "12i", 0.0233, 0.3818, 0.6485]]}}, "notes_on_the_results": {"notes": ["Through its 6 Br, Na shares edges with 3 Np. Through its 6 Br, Np shares edges with 3 Na. That count leaves out Cs.", "The magnetic order is undecided, since the lowest states are too close to rank with confidence. The spins lie 7.4 Å or more apart and hardly couple, so they would be paramagnetic at all but the lowest temperatures.", "Occupations of the f shells' natural orbitals, out of 1 for each spin, with U = 1 eV on Np: Np, majority 1.00 × 3, 0.16 × 3, 0.00 and minority 0.09 × 3, 0.03 × 3, 0.00. These 5f orbitals are found without spin–orbit coupling, which would mix them, so the real states are combinations of them.", "The electrons with a U may settle in several states, and this is the lowest that a search found in this cell.", "The band gap is direct, at Γ. Both edges of the gap belong to the majority spin."]}, "run_times": {"relaxation_and_ground_state": ["The learned potential PET-OMat, first guess at the structure, which DFT may not use (18 atoms): 10 s on 4 vCPUs (AMD EPYC).", "r²SCAN+U single point, 13 runs (18 atoms): from 32 s (12 k-points, spin-polarised, light settings) to 13 min (18 k-points, spin-polarised) on 4 vCPUs, summing to 44 min.", "r²SCAN+U single point, 4 runs (36 atoms, spin-polarised, light settings): from 19 s (9 k-points) to 2.0 min (16 k-points) on 16 vCPUs, summing to 3.1 min.", "r²SCAN+U search for the lowest filling of the orbitals, 2 runs (18 atoms, 4 k-points, spin-polarised, light settings): 25 to 26 s each on 4 vCPUs (Intel Xeon).", "r²SCAN+U relaxation, 3 runs (18 atoms, spin-polarised): from 49 s (75 k-points, 2 steps) to 1.7 min (18 k-points, 10 steps) on 16 vCPUs (AMD EPYC), summing to 3.5 min.", "r²SCAN+U single point with band energies, 3 runs (18 atoms, spin-polarised): from 19 s (12 k-points, bands at 12 k-points) to 40 s (75 k-points, bands at 32 k-points) on 16 vCPUs (AMD EPYC), summing to 96 s.", "r²SCAN+U+SOC single point with band energies, 2 runs (18 atoms, 12 k-points): 2.0 min (bands at 12 k-points) and 9.2 min (with a search for the band edges over many further k-points) on 16 vCPUs (AMD EPYC).", "Together these used 8.1 vCPU-hours."]}}